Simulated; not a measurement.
{"formula": "BaO", "space_group": "Fm-3m", "property": "relaxed structure and ground state", "method": {"name": "r²SCANh", "program": "dft", "in_general": "The crystal is relaxed with density functional theory in a plane-wave PAW code, using r²SCANh, a hybrid of r²SCAN with a tenth of exact exchange, with spin. DFT starts from a learned potential's guess (PET-MAD or PET-OMat) where that lies near the starting structure, and from the starting structure too where the guess goes far. A few collinear magnetic orders are tried wherever a moment survives, and the relaxation keeps the starting symmetry unless such an order lowers it. All this is at 0 K, for perfectly ordered crystals, without zero-point energy, spin–orbit coupling, a Hubbard U or long-range dispersion forces. Here r²SCAN relaxes each crystal first and searches its magnetic orders. r²SCANh then relaxes it again on a coarser k-mesh, and its energy is corrected to the usual mesh by the change that r²SCAN shows between the two. That leaves an error of about 2 meV per atom in an insulator, and up to 20 in a metal. Where both functionals give a crystal no moments and a gap of over 0.15 eV, and r²SCAN shows that the coarser mesh displaces its structure, that is corrected in the same way."}, "values": {"volume_Å3_per_atom": 21.19, "density_g_per_cm3": 6.01, "formation_energy_eV_per_atom": -2.757, "band_gap_eV": 3.11, "least_direct_gap_eV": 3.11, "magnetic_order": "none"}, "structure": {"cell": {"a": 5.535}, "sites": [["Ba", "4a", 0, 0, 0], ["O", "4b", 0.5, 0.5, 0.5]], "relaxed_in": "r²SCANh", "starting_structure": "a measured one from the Crystallography Open Database", "before_relaxation": {"space_group": "Fm-3m", "cell": {"a": 5.523}, "sites": [["Ba", "4a", 0, 0, 0], ["O", "4b", 0.5, 0.5, 0.5]]}}, "measured": ["Measured at an unlisted temperature: a = 5.523 Å (Wyckoff, Crystal Structures, volume 1, 1963; COD 9008599). That cell is probably in the old kX units, and so may be 0.2% too short. The relaxed volume is 0.7% larger."], "notes_on_the_results": {"notes": ["Relaxed BaO: space group Fm-3m, 2 atoms in the primitive cell, 21.19 Å³ per atom, 6.01 g/cm³", "Neighbours: Ba has 6 O at 2.77 Å [BaO₆ octahedron]. O has 6 Ba at 2.77 Å. The shortest Ba–Ba distance is 3.91 Å.", "Formation energy: −2.757 eV per atom, from bcc Ba (space group Im-3m) and O₂ molecules.", "Magnetism: no moments.", "r²SCAN had relaxed the crystal to 21.30 Å³ per atom.", "Band gap (r²SCANh): 3.11 eV, direct, at X. On this structure r²SCAN's gap is 2.36 eV, and direct."]}, "run_times": {"this_calculation": ["The learned potential PET-MAD, first guess at the structure, which DFT may not use (2 atoms): 9 s on 4 vCPUs (AMD EPYC).", "r²SCAN single point, 4 runs (2 atoms): from 1 s (1,024 k-points) to 4 s (6×6×6 k-mesh, spin-polarised) on 4 vCPUs, summing to 9 s.", "r²SCAN relaxation (2 atoms, 6×6×6 k-mesh, 4 steps): 2 s on 4 vCPUs (Intel Xeon 6975P-C).", "r²SCANh relaxation (2 atoms, 5×5×5 k-mesh, 4 steps): 8 s on 16 vCPUs (Intel Xeon).", "r²SCAN single point with band energies, 3 runs (2 atoms, 6×6×6 k-mesh): from 1 s (bands at 68 k-points) to 1 s (bands at 6 k-points) on 4 vCPUs (Intel Xeon), summing to 3 s.", "r²SCANh single point (2 atoms, 6×6×6 k-mesh): 3 s on 16 vCPUs (Intel Xeon).", "Together these used 4.5 vCPU-minutes."]}}